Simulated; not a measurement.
{"formula": "Ca2RuIrSi2", "space_group": "P-4m2", "property": "electric field gradients and quadrupole couplings", "method": {"name": "r²SCAN", "program": "dft", "known_error": "These runs use's own PAW data, which differ from the ground state's."}, "notes": ["The gradients are for atoms at rest. Vzz is the tensor's principal value of largest size. A coupling is the size of eQVzz/h, for the isotope's tabulated quadrupole moment Q (Stone, IAEA, INDC(NDS)-0833, 2021).", "Spin–orbit coupling is left out, which can move the gradients at and beside Ir. In our tests it moved some heavy elements' by next to nothing, and Bi's in Bi₂Se₃ by over half."], "caution": "Some of these results are doubtful; see the notes after them.", "values": {"sites": {"Ca": {"Vzz_1e21_V_per_m2": -1.23, "asymmetry": 0.22, "isotope": "43Ca", "quadrupole_coupling_size_MHz": 1.21, "highest_NQR_line_MHz": 0.258}, "Ru": {"Vzz_1e21_V_per_m2": 5.48, "asymmetry": 0.0, "isotope": "101Ru", "quadrupole_coupling_size_MHz": 61.0, "highest_NQR_line_MHz": 18.3}, "Ir": {"Vzz_1e21_V_per_m2": 21.1, "asymmetry": 0.0, "Vzz_axis": "along c", "isotope": "191Ir", "quadrupole_coupling_size_MHz": 416, "highest_NQR_line_MHz": 208}, "Si": {"Vzz_1e21_V_per_m2": -0.47, "asymmetry": 0.12}}}, "structure": {"cell": {"a": 4.187, "c": 6.781}, "sites": [["Ca", "2g", 0, 0.5, 0.3257], ["Ru", "1a", 0, 0, 0], ["Ir", "1b", 0.5, 0.5, 0], ["Si", "2g", 0, 0.5, 0.8239]], "relaxed_in": "r²SCAN", "starting_structure": "a guess, made by putting other elements into another crystal's structure, and relaxing or resizing it with learned potentials"}, "ground_state": {"method": "r²SCAN", "program": "dft", "energy_above_hull_meV_per_atom": 0, "magnetic_order": "none"}, "notes_on_the_results": {"notes": ["By Löwdin's projections in the DFT code, Ir's d orbitals hold 8.14 electrons, and dxy + dx²−y² − (dxz + dyz)/2 − dz² is −0.21, with z along the axis of Vzz. These counts move charge from anions to cations, so they compare only between sites with like neighbours, and to about 0.03 electron. A positive imbalance makes Vzz more positive, but uneven p orbitals, which aren't counted, often outweigh it.", "The gradient at Ir is less sure than the known error says.", "At Ca, Ru and Si, a coarser mesh of k-points may change the gradient by up to a quarter, or by 0.04 × 10²¹ V/m² where it is small."]}, "run_times": {"this_property": ["r²SCAN single point with electric field gradients (6 atoms, 3,200 k-points): 1.9 min on 4 vCPUs (Intel Xeon).", "r²SCAN single point with electric field gradients on a coarser k-mesh as a check (6 atoms, 1,536 k-points): 67 s on 4 vCPUs (Intel Xeon).", "r²SCAN single point (6 atoms, 720 k-points): 20 s on 4 vCPUs (AMD EPYC).", "Together these used 14 vCPU-minutes."]}}